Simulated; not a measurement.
{"material": "amorphous Ti₇₁Ta₁₆Zr₁₃ oxide", "nominal_atomic_percent": {"O": 67.53, "Ta": 5.19, "Ti": 23.05, "Zr": 4.22}, "how_its_cells_were_made": "The learned potential PET-MAD-S 1.6 cooled 6 melts of about 101 atoms (starting temperature 3000 to 3400 K) at 65 to 75 K/ps, with its pressure corrected to DFT's, to 45% of their starting temperature, and then to 300 K in a few ps. VASP, in r²SCAN+rVV10 without spin, then relaxed each glass's atoms and volume at 0 K. Springs kept the hot anions from pairing. So fast a quench leaves more disorder than a real glass has, and the composition may really crystallise or unmix.", "cell": "Number 3 of 6. One cell's values scatter about the glass's.", "atoms_in_the_cell": {"O": 69, "Ta": 6, "Ti": 23, "Zr": 4}, "structure": {"method": "A learned potential's quench, last relaxed in r²SCAN+rVV10 by our DFT code.", "cubic_cell_side_angstrom": 10.656, "positions_angstrom": {"O": [[9.82, 7.27, 0.48], [0.29, 3.68, 1.62], [3.91, 0.8, 8.28], [3.43, 8.96, 8.4], [8.74, 1.42, 5.33], [1.76, 3.01, 9.13], [5.14, 8.14, 9.89], [4.44, 6.2, 0.38], [5.37, 9.19, 3.91], [9.81, 1.54, 8.13], [8.75, 10.22, 9.94], [9.84, 2.12, 10.45], [2.36, 0.24, 2.51], [7.31, 6.89, 1.16], [7.33, 2.96, 8.39], [8.06, 8.67, 3.17], [7.89, 7.78, 9.56], [5.1, 4.09, 4.67], [7.5, 7.69, 6.39], [0.25, 4.47, 4.27], [6.82, 0.67, 3.07], [10.24, 10.16, 4.38], [7.65, 0.63, 7.61], [1.77, 0.16, 5.39], [0.56, 6.85, 8.41], [3.82, 8.36, 2.0], [2.39, 8.54, 4.21], [0.32, 2.32, 5.38], [6.1, 1.76, 5.76], [7.6, 6.2, 4.35], [3.47, 5.98, 4.17], [5.04, 7.27, 5.52], [1.4, 0.37, 10.54], [4.62, 3.75, 7.25], [4.38, 1.45, 3.8], [1.59, 8.61, 6.63], [6.27, 0.63, 9.77], [8.41, 4.06, 3.11], [2.55, 2.5, 6.63], [2.47, 5.55, 9.65], [1.36, 6.23, 2.22], [6.61, 5.5, 9.59], [8.26, 4.71, 0.87], [4.65, 3.48, 9.66], [6.17, 9.24, 7.95], [0.89, 8.98, 1.98], [9.16, 10.38, 1.77], [4.32, 10.28, 5.96], [5.76, 4.55, 2.09], [2.21, 8.18, 10.56], [0.33, 4.27, 7.11], [6.36, 5.37, 6.89], [9.59, 9.39, 7.08], [2.62, 5.17, 6.42], [8.52, 5.95, 8.03], [5.76, 6.97, 2.99], [9.42, 1.9, 2.97], [6.43, 9.37, 1.06], [10.08, 4.88, 9.86], [3.08, 4.16, 1.77], [8.41, 3.9, 5.82], [4.43, 6.44, 8.01], [7.29, 9.93, 5.23], [7.6, 2.0, 0.64], [9.96, 6.68, 5.82], [2.5, 3.44, 4.02], [4.16, 10.47, 0.28], [4.79, 2.44, 1.5], [1.29, 0.43, 7.87]], "Ta": [[8.24, 1.24, 9.47], [5.39, 7.73, 1.21], [4.44, 5.43, 5.88], [2.8, 10.13, 7.0], [9.14, 3.08, 1.43], [0.86, 5.0, 8.74]], "Ti": [[7.71, 9.57, 6.94], [9.5, 3.12, 4.46], [4.22, 3.2, 3.33], [4.5, 4.28, 0.7], [3.96, 7.68, 3.91], [6.84, 8.04, 4.43], [7.24, 5.49, 2.55], [0.66, 1.51, 9.34], [7.56, 2.24, 6.52], [0.03, 7.84, 6.98], [1.53, 3.8, 5.72], [1.43, 4.5, 2.74], [5.48, 0.3, 4.64], [4.93, 10.06, 9.23], [6.01, 4.18, 8.46], [1.4, 9.94, 3.74], [3.48, 7.1, 9.44], [8.59, 10.58, 3.42], [8.37, 5.82, 6.18], [8.5, 6.02, 10.04], [3.44, 2.61, 8.14], [2.42, 9.98, 0.95], [0.92, 7.47, 1.04]], "Zr": [[8.41, 8.78, 0.82], [6.43, 7.16, 8.19], [5.91, 0.86, 1.22], [10.55, 0.57, 6.24]]}}, "density": {"method": "The volume that VASP's r²SCAN+rVV10 gave after the learned potential's quench.", "known_error": "It was 4% from the measured density (root mean square) in 45 oxide glasses and dense films.", "g_per_cm3": 5.02}, "thermal_conductivity": {"method": "Calculated by the harmonic theory of Allen and Feldman, in r²SCAN+rVV10 without spin, by our plane-wave PAW DFT code. That relaxed the cell's atoms again at its volume, to 0.003 eV/Å, and found its force constants by perturbation theory, at 500 eV and Γ. They were interpolated to 4×4×4 wavevectors, with the long-ranged forces of the Born charges. A mode's diffusivity sums its couplings to the others by the heat flux, and we gave that sum's delta function a Gaussian's standard deviation of 1.2 meV, which is four spacings of the lower half of the modes. The modes have Bose–Einstein statistics, and the structure is frozen at every temperature. Anharmonicity, the long free paths of sound waves, any electrons' heat and a film's interfaces are left out.", "known_error": "It usually reads low, and it failed its check on films. For about 55 bulk oxide glasses at room temperature, it gave a median 0.8 of the measured value, and 0.65 to 1.1 for eight in ten. About a quarter of those were measured as diffusivities, which we multiplied by our own heat capacities. For 19 oxide and nitride films the median was 0.8 too, but that range was 0.5 to 1.6, and it predicted the changes between one laboratory's films no better than assuming none. In–Zn and In–Ga–Zn oxides read 0.45 to 0.75, and no oxide of Hf or Zr could be checked. Other temperatures are nearly unchecked, and the cold values can be much lower still, as Si₃N₄'s was at 100 K.", "at_300_k_w_per_m_k": 1.03, "along_x_y_and_z_at_300_k_w_per_m_k": [1.01, 0.986, 1.08], "by_temperature_w_per_m_k": {"100 K": 0.451, "150 K": 0.666, "200 K": 0.825, "250 K": 0.942, "300 K": 1.03, "400 K": 1.13, "500 K": 1.19, "600 K": 1.23}}, "dielectric_response": {"method": "Perturbation theory in r²SCAN+rVV10 by our DFT code, on a shifted 2×2×2 mesh, with the ions' part from the harmonic modes at Γ. One soft mode can dominate that part in a cell.", "known_error": "These weren't themselves checked against measurements. In 356 oxide cells both constants were a median 2% above those of a method in VASP, whose static constant erred by about 25% against measured oxides. That one was 1.6 to 1.8 times too high for five of nine films with much La or Zr, and only 0.4 to 0.6 of the four highest measured constants, those of Nb₂O₅, SrTa₂O₆, LaLuO₃ and a bismuth borate.", "electronic_dielectric_constant": 5.25, "static_dielectric_constant": 24.0, "mean_born_charges_e": {"O": -2.62, "Ta": 6.37, "Ti": 5.27, "Zr": 5.31}}, "run_times": ["r²SCAN+rVV10 relaxation, perturbation theory with a field and Allen–Feldman sums in our DFT code (102 atoms): 617 s on 16 vCPUs (AMD EPYC)."]}